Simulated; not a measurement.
{"formula": "Fe2CoPt8", "space_group": "C2/m", "property": "Bader charges", "method": {"name": "r²SCAN, with Bader's analysis of the density", "program": "our DFT code", "known_error": "In our tests on over 100 crystals, our DFT code's and VASP's mean charges of an element differed by 0.01 e in the median, and by about 0.3 e at most, in perchlorates, where our DFT code's match a calculation with all the electrons."}, "notes": ["Sites are numbered by element in the order of the structure's list, and are given only where an element's atoms differ by 0.05 e or more.", "A Bader charge is not an oxidation state: in a salt it's usually smaller, and in an alloy it also counts how the atoms share the space.", "Our own script averages the atoms' charges, and gives any maximum of the density on a bond between two like atoms of a non-metal or metalloid to those atoms.", "Electrons between the atoms, as in an electride, count as an atom's unless the density has a maximum there.", "The values leave out spin–orbit coupling.", "The remaining notes are on the crystal's structure and ground state.", "r²SCAN puts the magnetic metals Cr, Fe and Co too low in energy beside many of their compounds, so one that has been made can seem unstable, most of all where that element is among its competing phases.", "r²SCAN can give a metal moments that are too large, or that the real one lacks, and can choose the wrong order."], "structure": {"cell": {"a": 13.86, "b": 3.91, "c": 6.16, "beta": 106.22}, "sites": [["Fe", "4i", 0.2753, 0, 0.353], ["Co", "2a", 0, 0, 0], ["Pt", "4i", 0.0986, 0, 0.4543], ["Pt", "4i", 0.1804, 0, 0.9164], ["Pt", "4i", 0.3592, 0, 0.8054], ["Pt", "4i", 0.4542, 0, 0.2708]], "relaxed_in": "r²SCAN", "starting_structure": "a calculated one from the Alexandria database"}, "values": {"mean_charges_e": {"Fe": 0.96, "Co": 0.74, "Pt": -0.33}, "charges_of_unlike_sites_e": {"Pt1": -0.36, "Pt2": -0.32, "Pt3": -0.38, "Pt4": -0.26}, "mean_basin_volumes_Å3": {"Fe": 9.6, "Co": 10.0, "Pt": 16.4}}, "ground_state": {"method": "r²SCAN", "program": "our DFT code", "energy_above_hull_meV_per_atom": 50, "magnetic_order": "ferromagnetic"}, "run_times": {"this_property": ["Our DFT code, r²SCAN single point with Bader charges (11 atoms, 600 k-points, spin-polarised): 65 s on 16 vCPUs (AMD EPYC)."]}}